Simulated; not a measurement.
{"material": "amorphous SiO₂/largely crystalline HfO₂ with an oxide layer of 75% Ho and 25% Ce", "family": "dipole layers between amorphous silica and largely crystalline hafnia", "design": {"dopant": "Ho", "codopant": "Ce", "share": 25}, "added_cations_1e14_per_cm2": {"Ce": 1.81, "Ho": 5.44}, "method": "Learned potentials made this structure. NEP89 quenched the two films, and PET-MAD relaxed them, and then, with every mass set to 25 u, melted the middle of the stack at 5000 K, held it at 3200 K for 4.5 ps, cooled it to 1400 K in 9 ps and then to 100 K, and relaxed it. r²SCAN in our DFT code at 500 eV (PAW, Γ point, dipole correction) then relaxed it for up to 12 steps, towards 0.12 eV/Å. Atoms tagged 0 stayed where the potentials put them, and those tagged 2 moved as one body. The undoped stacks' and crystalline oxides' values were calculated beforehand in our DFT code, with the same PAW files. A threshold shift is the vacuum step of a blank, which is the same stack with a layer of HfO₂, less this stack's. The learned potential is poor for open 4f shells, so it melted Y in place of Ho, and only the DFT relaxation tells the two apart. There Ho is trivalent, with its 4f electrons held in the core, so their levels are left out of the gap.", "check_against_measurements": "This method missed its check: for six elements, differences between mean shifts were 0.32 V off, where 0.25 was allowed and predicting no change gives 0.44. That supports a large change's direction, and not its size. The other quantities are unchecked. No measured shift was compared for Ce. No measured shift was compared for Ho.", "limits": "There is no silicon channel, gate metal or fixed charge, and the layer was put at the interface by hand. The potentials have no explicit long-range electrostatics. PET-MAD's energies favour large dipoles more than r²SCAN's do, so it probably exaggerates differences between layers. The slab's free faces can set its gap. The melt's height is fixed by an assumed volume for each oxide, which the added thickness mostly repeats.", "note": "This is one small glass. Its step scatters from glass to glass by 0.6 to 1.2 V, depending on the layer, so only the mean of many is a prediction. A state's shares are as our DFT code divides it among the atoms, and another division would give other shares.", "caution": "Some of these results are doubtful; see the notes after them.", "zero_of_the_shifts": "The blank only adds HfO₂ to HfO₂, which should shift nothing, yet its vacuum step lies 0.26 ± 0.05 V from that of the stack with no layer, for an unknown cause. So the zero of these shifts is unsure by about that much, and those from the blank were mostly more negative than the measured ones.", "threshold_shift_of_all_cells_V": {"mean": -0.411, "standard_error": 0.067, "cells": 126, "mean_from_the_stack_with_no_layer": -0.133}, "r2SCAN": {"vacuum_step_hafnia_less_silica_eV": -1.365, "slab_gap_eV": 1.711, "highest_filled_state_shares": {"O": 0.94, "Si": 0.04, "Hf": 0.0, "Ce": 0.0, "Ho": 0.02}, "lowest_empty_state_shares": {"O": 0.04, "Si": 0.0, "Hf": 0.0, "Ce": 0.96, "Ho": 0.0}, "threshold_shift_V": -0.541, "largest_force_left_eV_per_angstrom": 0.097, "dopants": {"Ce": {"effective_coordination_number": 5.23, "oxygen_bond_angstrom": 2.23, "share_of_its_oxygens_on_Si": 0.45, "share_of_its_oxygens_on_Hf": 0.18}, "Ho": {"effective_coordination_number": 5.07, "oxygen_bond_angstrom": 2.242, "share_of_its_oxygens_on_Si": 0.52, "share_of_its_oxygens_on_Hf": 0.24}}, "Si_O_Si_bridges": 42, "oxygens_on_one_Si": 12, "O_O_bonds": 0}, "structure_from_the_learned_potentials": {"cell_angstrom": [10.5, 10.5, 29.0], "elements": "O O O O O Si O Si O O O O Si O Si O Si O Si O O O O Si O Si Si Si O Si O O O Si O Si Si O Si Si O O Si O O Si O Si O O O O O O O Si Si O O O O Si O O O O O O Si O O Si O Hf O O O O Hf Hf O O Hf O O Hf O O Hf O Hf O O O O O Hf O Hf O O O O O O O Hf O O O Hf Hf Hf O O Hf O Hf Hf O O O Hf Hf Hf O O O O O O Hf Hf Hf O O Hf O O O O O O Hf Ce O O Ho O O O O O Ho Ho Ho Ho Ho O Ce O O O O O", "tags": "000101110101011001100000000101101110000000101101110011000101111110111101122221211211221121212222121122221221211221121212221111222112111211111212111111111111111111111", "positions_angstrom": [[1.98, 3.914, 7.856], [7.871, 2.614, 7.974], [5.545, 5.747, 6.478], [5.728, 8.144, 10.365], [4.013, 0.08, 5.898], [0.813, 1.422, 14.632], [3.38, 5.12, 10.412], [0.805, 4.412, 13.664], [9.98, 6.447, 5.096], [9.71, 8.421, 13.375], [4.756, 4.007, 8.246], [6.24, 0.127, 10.126], [0.583, 4.335, 8.586], [8.191, 9.005, 9.786], [5.078, 9.525, 9.702], [0.914, 9.46, 8.835], [7.845, 2.907, 6.359], [0.395, 2.966, 14.266], [2.162, 10.345, 9.479], [8.814, 4.104, 5.838], [8.344, 1.584, 5.523], [6.611, 7.559, 8.155], [1.002, 4.284, 5.442], [5.262, 9.753, 6.514], [1.362, 9.98, 6.322], [8.335, 0.04, 6.046], [10.143, 5.045, 5.936], [9.019, 9.887, 13.559], [5.351, 8.254, 5.89], [4.881, 1.927, 11.852], [7.817, 9.904, 14.636], [2.798, 0.661, 8.149], [10.088, 5.489, 13.57], [7.828, 10.408, 10.534], [2.211, 1.153, 13.806], [9.176, 7.733, 5.734], [5.084, 4.227, 6.676], [10.095, 8.07, 7.031], [2.203, 3.553, 6.268], [0.196, 9.522, 7.387], [6.27, 3.27, 6.108], [4.989, 9.603, 8.101], [3.624, 1.77, 14.41], [9.394, 0.018, 7.301], [8.734, 1.095, 9.958], [4.454, 4.026, 9.838], [2.123, 1.965, 5.963], [1.909, 5.497, 11.105], [8.135, 10.228, 12.137], [5.792, 4.617, 10.587], [6.756, 10.362, 6.385], [8.835, 9.25, 5.117], [1.918, 6.991, 11.668], [1.899, 8.75, 14.471], [10.26, 2.956, 8.758], [2.582, 0.539, 6.55], [6.294, 7.138, 6.608], [3.492, 9.454, 10.055], [7.734, 7.048, 5.927], [4.301, 2.645, 13.193], [8.31, 3.627, 10.41], [7.044, 3.867, 11.395], [7.831, 6.513, 10.388], [1.58, 4.348, 12.231], [1.642, 0.302, 10.9], [10.331, 5.324, 7.539], [4.2, 2.552, 10.478], [0.811, 5.185, 9.928], [8.791, 2.554, 9.294], [4.656, 0.368, 12.143], [3.7, 4.014, 5.86], [7.183, 7.723, 9.636], [10.27, 0.086, 18.224], [1.71, 7.505, 22.376], [5.207, 0.822, 23.904], [10.459, 1.135, 22.078], [5.206, 3.629, 23.842], [8.438, 5.016, 19.398], [8.71, 2.254, 22.371], [5.169, 1.207, 18.569], [3.47, 2.897, 15.553], [1.707, 0.822, 23.899], [3.365, 3.846, 19.748], [6.954, 7.547, 18.26], [5.211, 8.882, 23.85], [5.21, 7.506, 22.38], [5.299, 4.977, 19.845], [3.519, 10.475, 17.957], [3.46, 10.17, 23.475], [1.749, 7.833, 20.22], [10.461, 10.172, 23.474], [1.706, 5.05, 20.031], [3.459, 1.136, 22.084], [8.71, 6.069, 23.901], [5.205, 6.068, 23.904], [6.963, 8.914, 21.899], [1.542, 1.31, 18.237], [10.459, 6.388, 22.082], [8.634, 1.201, 18.662], [2.096, 6.999, 16.547], [1.708, 6.068, 23.897], [3.459, 6.389, 22.081], [1.706, 3.629, 23.836], [6.959, 6.39, 22.088], [4.929, 5.728, 14.305], [3.453, 3.658, 21.886], [10.457, 4.918, 23.466], [5.273, 7.787, 20.277], [10.459, 8.909, 21.896], [6.886, 2.512, 18.244], [10.454, 3.955, 19.689], [3.455, 4.919, 23.468], [5.208, 2.254, 22.375], [10.335, 2.576, 18.252], [4.372, 8.327, 12.841], [6.96, 10.172, 23.48], [5.171, 2.453, 20.231], [1.708, 2.254, 22.368], [6.971, 9.065, 19.748], [1.712, 8.88, 23.845], [8.708, 3.63, 23.84], [10.454, 3.66, 21.883], [1.733, 6.574, 18.528], [5.138, 6.525, 18.588], [10.45, 9.239, 19.781], [5.304, 8.457, 15.582], [6.957, 3.663, 21.889], [6.959, 1.139, 22.09], [8.711, 8.881, 23.853], [3.379, 5.276, 18.191], [3.433, 2.455, 18.297], [6.957, 4.919, 23.473], [6.932, 3.767, 19.809], [3.431, 9.244, 19.785], [8.751, 7.798, 20.139], [8.714, 0.823, 23.901], [8.954, 6.687, 18.234], [1.631, 2.543, 20.126], [8.674, 2.536, 20.25], [8.866, 6.792, 16.238], [1.719, 10.368, 19.783], [3.468, 8.912, 21.894], [8.648, 10.323, 20.13], [8.71, 7.508, 22.381], [3.681, 4.993, 15.79], [10.16, 0.476, 13.964], [5.659, 5.606, 16.891], [6.746, 6.862, 15.487], [3.609, 7.88, 18.316], [0.071, 7.93, 18.248], [6.464, 2.394, 11.793], [6.951, 0.006, 18.223], [5.176, 10.304, 20.002], [2.418, 9.225, 12.37], [8.743, 6.64, 12.333], [3.296, 9.038, 16.134], [0.491, 7.149, 15.022], [5.305, 6.414, 12.292], [7.305, 4.902, 12.576], [5.826, 9.606, 13.734], [1.203, 1.159, 16.192], [1.758, 5.217, 14.703], [0.086, 5.39, 18.181], [6.935, 7.486, 13.296], [4.393, 0.455, 14.986]]}, "structure_after_r2SCAN": {"cell_angstrom": [10.5, 10.5, 29.0], "elements": "O O O O O Si O Si O O O O Si O Si O Si O Si O O O O Si O Si Si Si O Si O O O Si O Si Si O Si Si O O Si O O Si O Si O O O O O O O Si Si O O O O Si O O O O O O Si O O Si O Hf O O O O Hf Hf O O Hf O O Hf O O Hf O Hf O O O O O Hf O Hf O O O O O O O Hf O O O Hf Hf Hf O O Hf O Hf Hf O O O Hf Hf Hf O O O O O O Hf Hf Hf O O Hf O O O O O O Hf Ce O O Ho O O O O O Ho Ho Ho Ho Ho O Ce O O O O O", "tags": "000101110101011001100000000101101110000000101101110011000101111110111101122221211211221121212222121122221221211221121212221111222112111211111212111111111111111111111", "positions_angstrom": [[1.98, 3.914, 7.856], [7.871, 2.614, 7.974], [5.545, 5.747, 6.478], [5.729, 8.19, 10.361], [4.013, 0.08, 5.898], [0.683, 1.544, 14.478], [3.374, 5.206, 10.38], [0.741, 4.525, 13.601], [9.98, 6.447, 5.096], [9.619, 8.513, 13.298], [4.756, 4.007, 8.246], [6.21, 0.182, 10.079], [0.583, 4.335, 8.586], [8.173, 9.054, 9.772], [5.055, 9.561, 9.695], [0.914, 9.46, 8.835], [7.845, 2.907, 6.359], [0.238, 3.085, 14.137], [2.149, 10.363, 9.463], [8.814, 4.104, 5.838], [8.344, 1.584, 5.523], [6.611, 7.559, 8.155], [1.002, 4.284, 5.442], [5.262, 9.753, 6.514], [1.362, 9.98, 6.322], [8.335, 0.04, 6.046], [10.143, 5.045, 5.936], [8.899, 9.957, 13.51], [5.351, 8.254, 5.89], [4.85, 2.005, 11.796], [7.705, 9.918, 14.595], [2.798, 0.661, 8.149], [10.057, 5.619, 13.44], [7.785, 10.46, 10.498], [2.087, 1.307, 13.668], [9.176, 7.733, 5.734], [5.084, 4.227, 6.676], [10.095, 8.07, 7.031], [2.203, 3.553, 6.268], [0.196, 9.522, 7.387], [6.27, 3.27, 6.108], [4.989, 9.603, 8.101], [3.494, 1.891, 14.304], [9.394, 0.018, 7.301], [8.729, 1.134, 9.971], [4.434, 4.091, 9.819], [2.123, 1.965, 5.963], [1.897, 5.554, 11.067], [8.005, 10.292, 12.112], [5.768, 4.689, 10.564], [6.756, 10.362, 6.385], [8.835, 9.25, 5.117], [1.873, 7.06, 11.589], [1.771, 8.884, 14.316], [10.26, 2.956, 8.758], [2.582, 0.539, 6.55], [6.294, 7.138, 6.608], [3.469, 9.455, 10.029], [7.734, 7.048, 5.927], [4.254, 2.727, 13.12], [8.29, 3.679, 10.388], [7.023, 3.94, 11.368], [7.817, 6.55, 10.369], [1.624, 4.435, 12.234], [1.63, 0.338, 10.875], [10.331, 5.324, 7.539], [4.16, 2.62, 10.438], [0.797, 5.188, 9.922], [8.784, 2.587, 9.295], [4.621, 0.444, 12.054], [3.7, 4.014, 5.86], [7.18, 7.766, 9.621], [10.097, 0.371, 18.028], [1.538, 7.822, 22.151], [5.036, 1.14, 23.679], [10.288, 1.453, 21.853], [5.035, 3.947, 23.617], [8.275, 5.305, 19.178], [8.539, 2.572, 22.146], [5.007, 1.503, 18.348], [3.313, 3.03, 15.428], [1.536, 1.14, 23.674], [3.211, 4.143, 19.548], [6.798, 7.823, 18.025], [5.039, 9.2, 23.625], [5.039, 7.824, 22.156], [5.145, 5.292, 19.667], [3.343, 10.762, 17.766], [3.289, 10.488, 23.251], [1.585, 8.137, 20.006], [10.29, 10.49, 23.249], [1.546, 5.341, 19.831], [3.287, 1.454, 21.859], [8.538, 6.387, 23.676], [5.033, 6.386, 23.679], [6.792, 9.232, 21.674], [1.405, 1.574, 18.045], [10.288, 6.706, 21.857], [8.47, 1.492, 18.44], [1.966, 7.239, 16.38], [1.536, 6.386, 23.672], [3.287, 6.707, 21.856], [1.534, 3.947, 23.612], [6.787, 6.708, 21.864], [4.851, 5.844, 14.196], [3.281, 3.976, 21.662], [10.285, 5.236, 23.241], [5.11, 8.095, 20.052], [10.287, 9.227, 21.671], [6.714, 2.802, 18.025], [10.293, 4.231, 19.463], [3.284, 5.236, 23.243], [5.036, 2.572, 22.15], [10.191, 2.859, 18.028], [4.296, 8.377, 12.733], [6.789, 10.49, 23.255], [5.011, 2.759, 20.006], [1.536, 2.572, 22.143], [6.805, 9.365, 19.51], [1.541, 9.198, 23.62], [8.536, 3.948, 23.615], [10.283, 3.978, 21.658], [1.569, 6.854, 18.342], [4.982, 6.818, 18.394], [10.276, 9.529, 19.559], [5.096, 8.541, 15.477], [6.786, 3.981, 21.664], [6.788, 1.457, 21.865], [8.539, 9.199, 23.628], [3.239, 5.573, 18.012], [3.27, 2.765, 18.096], [6.786, 5.237, 23.248], [6.765, 4.066, 19.581], [3.271, 9.545, 19.569], [8.584, 8.1, 19.916], [8.542, 1.141, 23.676], [8.804, 6.96, 18.029], [1.467, 2.84, 19.918], [8.509, 2.839, 20.02], [8.735, 6.981, 16.041], [1.549, 10.66, 19.584], [3.296, 9.23, 21.669], [8.466, 10.625, 19.908], [8.539, 7.826, 22.156], [3.595, 5.135, 15.683], [10.007, 0.594, 13.867], [5.564, 5.756, 16.784], [6.614, 7.024, 15.383], [3.453, 8.173, 18.11], [-0.086, 8.213, 18.026], [6.43, 2.471, 11.759], [6.782, 0.287, 17.995], [5.017, 10.61, 19.784], [2.333, 9.184, 12.25], [8.64, 6.729, 12.315], [3.128, 9.245, 15.98], [0.375, 7.282, 14.903], [5.263, 6.498, 12.204], [7.261, 4.98, 12.55], [5.703, 9.702, 13.644], [1.077, 1.289, 16.031], [1.622, 5.318, 14.709], [-0.063, 5.668, 17.975], [6.842, 7.573, 13.217], [4.256, 0.57, 14.881]]}, "notes_on_the_results": {"known_limit": "Where our DFT code holds a lanthanide's 4f shell in the core, it uses pslibrary's PAW files with an added f projector. That projector was set by agreement with VASP, so a repeat in VASP isn't wholly independent. "}, "run_times": ["melt and quench of 2 cells with the learned potential PET-MAD, 64 runs (165 atoms): 2,097 to 5,542 s each on 4 vCPUs (AMD EPYC, Intel Xeon).", "r²SCAN relaxation in our DFT code, 128 runs (165 atoms): 341 to 6,477 s each on 16 vCPUs (AMD EPYC, Intel Xeon).", "HSE06 single point in our DFT code, 4 runs (165 atoms): 601 to 777 s each on 16 vCPUs (AMD EPYC)."]}